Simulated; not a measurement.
{"formula": "LaY3S4", "space_group": "Pm-3m", "property": "relaxed structure and formation energy", "method": {"name": "r²SCAN", "program": "dft", "known_error": "On compounds other than oxides and halides in our tests, it missed measured formation enthalpies by 0.06 eV per atom and volumes by 1.6% on average. Its competing phases and elements may have used any of our builds. Put on one zero, their energies agreed within 0.13 meV per atom in nine of ten, but about one magnetic run in fifty ended in another state."}, "notes": ["A learned potential took the relaxation's first steps, and DFT finished it. No distortion of lower symmetry was looked for, except any that an order of spins or orbitals brings, so the crystal may be unstable against one.", "The hull is built from a list of measured and predicted phases of these elements, in the same method. Most of those were relaxed by a learned potential and then loosely by DFT, which in a few left the potential's cell as it was.", "In our tests the cohesive energies of 22 transition metals missed by 0.4 eV per atom on average, and a compound carries its elements' errors in proportion.", "The states at the Fermi level are averaged over about 0.1 eV.", "A label such as S1 counts that element's sites, in the structure's order.", "The formation energy is relative to double hcp La, hcp Y (ferromagnetic in r²SCAN, unlike the real metal; the moments lower that metal by about 40 meV per Y atom) and orthorhombic S₈."], "structure": {"cell": {"a": 5.63}, "sites": [["La", "1a", 0, 0, 0], ["Y", "3c", 0, 0.5, 0.5], ["S", "1b", 0.5, 0.5, 0.5], ["S", "3d", 0.5, 0, 0]], "relaxed_in": "r²SCAN", "before_relaxation": {"source": "a calculated one from the Alexandria database", "space_group": "Pm-3m", "cell": {"a": 5.638}, "sites": [["La", "1a", 0, 0, 0], ["Y", "3c", 0, 0.5, 0.5], ["S", "1b", 0.5, 0.5, 0.5], ["S", "3d", 0.5, 0, 0]]}}, "values": {"formation_energy_eV_per_atom": -2.263, "energy_above_hull_meV_per_atom": 47, "cohesive_energy_eV_per_atom": 5.78, "band_gap_eV": 0.0, "states_at_fermi_level_per_eV_per_atom": 0.49, "unenhanced_sommerfeld_coefficient_mJ_per_K2_per_mol_of_atoms": 1.16, "density_g_per_cm3": 4.97, "volume_Å3_per_atom": 22.31, "magnetic_order": "none", "dimensions_of_bonding": 3, "is_polar": false, "nearest_neighbours_Å": {"La–S": 2.82, "Y–S": 2.82}, "neighbours": {"La": "6 S at 2.82 Å [LaS₆ octahedron]", "Y": "6 S at 2.82 Å [YS₆ octahedron]", "S1": "6 Y at 2.82 Å", "S2": "2 La at 2.82 Å and 4 Y at 2.82 Å"}, "shortest_distances_of_other_pairs_Å": {"La–Y": 3.98, "Y–Y": 3.98}, "lowest_mixture_of_other_formulas": [{"formula": "LaY2S3", "space_group": "P-3m1", "share_of_atoms": 0.75, "formation_energy_eV_per_atom": -2.325, "structure_is_from": "OQMD"}, {"formula": "YS", "space_group": "Fm-3m", "share_of_atoms": 0.25, "formation_energy_eV_per_atom": -2.264, "structure_is_from": "the Materials Project"}], "energy_above_that_mixture_meV_per_atom": 47}, "notes_on_the_results": {"notes": ["Through its 6 S, La shares edges with 12 Y, and corners with 6 La (La–S–La 180°). Through its 6 S, Y shares edges with 4 La and 8 Y, and corners with 6 Y (Y–S–Y 180°).", "Another structure of this formula, one from Alexandria in space group Cmmm, lies 32 meV per atom below the crystal. That structure has a formation energy of −2.295 eV per atom and 22.2 Å³ per atom, and is listed with 8 atoms in its primitive cell. On its own mesh of k-points, that structure's gap is zero in r²SCAN.", "No lower state came from starting with parallel or opposed spins."]}, "run_times": {"relaxation_and_ground_state": ["The learned potential PET-MAD, first guess at the structure, which DFT may not use (8 atoms): 13 s on 4 vCPUs (Intel Xeon).", "r²SCAN single point, 7 runs (8 atoms): from 8 s (54 k-points, spin-polarised) to 28 s (256 k-points, spin-polarised, light settings) on 4 vCPUs (Intel Xeon), summing to 1.8 min.", "r²SCAN single point, 3 runs (16 atoms, 128 k-points, spin-polarised, light settings): 11 to 24 s each on 16 vCPUs (Intel Xeon), summing to 47 s.", "r²SCAN relaxation (8 atoms, 256 k-points, 4 steps): 16 s on 4 vCPUs (Intel Xeon).", "r²SCAN single point with band energies (8 atoms, 256 k-points, bands at 68 k-points): 18 s on 4 vCPUs (Intel Xeon).", "Together these used 23 vCPU-minutes."]}}